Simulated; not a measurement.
{"formula": "TaTe2", "space_group": "Fmm2", "property": "altermagnetism and spin splitting", "method": {"name": "r²SCAN+rVV10", "program": "dft", "known_error": "Its classing of a given order agreed with a second analysis for all 137 antiferromagnets in our tests, so it is as sure as the calculated order and structure."}, "notes": ["The values leave out spin–orbit coupling.", "The remaining notes are on the crystal's structure and ground state.", "The magnetic orders were compared without spin–orbit coupling, which is strong on Ta, and can change which is lowest.", "r²SCAN+rVV10 can give a metal moments that are too large, or that the real one lacks, and can choose the wrong order."], "caution": "The crystal's structure or ground state is in some doubt; see the notes after the results.", "values": {"is_altermagnet": false, "largest_spin_moment_within_a_sphere_μB": 0.46}, "structure": {"cell": {"a": 3.708, "b": 14.279, "c": 6.348}, "sites": [["Ta", "4a", 0, 0, 0], ["Te", "8c", 0, 0.1273, 0.3341]], "relaxed_in": "r²SCAN+rVV10", "starting_structure": "a calculated one from the Alexandria database"}, "ground_state": {"method": "r²SCAN+rVV10", "program": "dft", "energy_above_hull_meV_per_atom": 29, "magnetic_order": "antiferromagnetic"}, "notes_on_the_results": {"notes": ["In the calculated order, spins are parallel out to 3.71 Å, and opposed in all of the Ta–Ta pairs at 6.35 Å and in all at 7.35 Å. The real crystal's pattern can be another.", "It isn't an altermagnet, since a translation takes one spin's atoms to the other's, which makes the two spins' bands the same at every k-point. None of the orders that were searched is one.", "The remaining notes are on the crystal's structure and ground state.", "The crystal lies 29 meV per atom above another structure of this formula, one from the Materials Project in space group C2/m.", "The ground state's bands, in r²SCAN+rVV10, touch or overlap only slightly, and that functional can close a real gap.", "Spin–orbit coupling takes the ground state's density of states at the Fermi level from 0.12 to 0.30 per eV per atom."]}}